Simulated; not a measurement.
{"formula": "AgAuSe", "space_group": "P2_1", "property": "plasma frequency and Fermi velocity", "method": {"name": "r²SCAN+rVV10", "program": "The DFT code and BoltzTraP2 26.3.1", "known_error": "In our tests on 28 metals, its plasma frequencies missed the measured ones by 13% in the median and were mostly too high, most of all in the magnets Fe and FeSn, at 1.7 and 2.6 times the measured."}, "notes": ["The remaining notes are on the crystal's structure and ground state.", "r²SCAN+rVV10 puts Cu's and Ag's filled d levels too high, so such a compound's gap is typically 0.6 to 1.1 eV too narrow, and can close."], "caution": "Some of these results are doubtful; see the notes after them.", "structure": {"cell": {"a": 4.4, "b": 5.656, "c": 5.519, "beta": 98.65}, "sites": [["Ag", "2a", 0.0302, 0, 0.4419], ["Au", "2a", 0.0031, 0.8611, 0.9463], ["Se", "2a", 0.3564, 0.653, 0.2759]], "relaxed_in": "r²SCAN+rVV10", "starting_structure": "a calculated one from the Alexandria database"}, "values": {"plasma_frequency_eV": null, "rms_fermi_velocity_1e5_m_per_s": null, "resistivity_times_mean_free_path_1e-16_ohm_m2": null}, "ground_state": {"method": "r²SCAN+rVV10", "program": "dft", "energy_above_hull_meV_per_atom": 59, "magnetic_order": "none"}, "notes_on_the_results": {"notes": ["BoltzTraP2 interpolated the bands from 3043 irreducible k-points. The sums over the Fermi surface are at 300 K, without spin–orbit coupling. The plasma frequency is Drude's, unscreened. All electrons are taken to have one mean free path λ, which isn't calculated. Correlations that make electrons heavier are left out. The figures below failed a check, so they are only a guide, and aren't given as values.", "The plasma frequency is 0.68 eV along b, 0.62 at 4° from the normal to the ab plane and 0.22 at 4° from a, with a root mean square of 0.54. The root-mean-square velocity is 4.00 × 10⁵ m/s. On their own k-mesh, these sums have 0.016 states per eV and atom at the Fermi level.", "The resistivity times λ is 472 × 10⁻¹⁶ Ω m² along b, 736 along c and 2800 normal to the bc plane, with a harmonic mean of 781. A product of over 999 isn't given as a value, since it is only rough, and the k-mesh's noise can make it far too low.", "With under 0.02 states per eV and atom at the Fermi level the sums are unsure, since the k-meshes may miss or misjudge such small pockets of carriers.", "The remaining notes are on the crystal's structure and ground state.", "Another structure of this formula, one from Alexandria in space group C2/m, lies 37 meV per atom below the crystal."]}, "run_times": {"this_property": ["r²SCAN+rVV10 single point with band energies, 8 runs (6 atoms, 336 k-points): from 11 s (bands at 160 k-points) to 30 s (bands at 1,521 k-points) on 16 vCPUs (AMD EPYC), summing to 2.6 min.", "BoltzTraP2, band interpolation and Boltzmann transport, 4 runs (6 atoms, 3 bands): from 3 s (160 irreducible k-points) to 52 s (3,043 irreducible k-points) on 4 vCPUs (AMD EPYC), summing to 63 s.", "Together these used 46 vCPU-minutes."]}}